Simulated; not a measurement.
{"formula": "NbB2", "space_group": "I4_1/amd", "property": "optical response and colour of a metal", "method": {"name": "r²SCAN", "program": "dft", "known_error": "In our tests on 21 metals, its reflectance near 633 nm missed the measured one by 4 percentage points in the median, but by 19 to 28 in copper, TiN and AuAl₂, and in an earlier test by 38 in VN."}, "notes": ["The spectrum is that of independent particles, without local fields or spin–orbit coupling. The free electrons' damping isn't calculated, but taken as 0.1 eV. The transitions between bands are smeared by 0.1 eV, and their lifetimes, which would smooth peaks and dips, are left out.", "A reflectance is a flat surface's at normal incidence, and the colour is that of its mirror reflection in daylight. They and ε are means over polarisations. The film is free-standing and has that mean ε, and the sunlight is AM1.5G. The sphere is far smaller than the wavelength, and a value for a range is a mean over photon energy.", "The lowest plasmon is taken as the first energy at which ε₁ rises through zero with an ε₂ under 2, or under 5 if that zero is sharp. The strongest peak of energy loss can lie far higher. Over 8 eV ε₁ often grazes zero, so the plasmon can be many eV wide, and another zero could have counted. Its energy hasn't been tested against measurement."], "caution": "The crystal's structure or ground state is in some doubt; see the notes after the results.", "values": {"unscreened_plasma_energy_of_free_electrons_eV": 8.23, "least_unscreened_plasma_energy_over_polarisations_eV": 7.89, "polarisation_of_plasmon_and_onset": "none, as they are those of the mean ε", "lowest_plasmon_eV": 23.88, "interband_onset_eV": null, "reflectance_percent": {"450 nm": 62, "550 nm": 79, "633 nm": 81, "650 nm": 81}, "permittivity_at_633_nm": {"ε1": -24, "ε2": 15}, "interband_ε2": {"0.5 eV": 68, "0.75 eV": 58, "1 eV": 46, "1.25 eV": 38, "1.5 eV": 30, "2 eV": 13, "3 eV": 5.7, "5 eV": 9.3}, "plasmonic_quality_−ε1/ε2_at_633_nm": 1.6, "colour_CIELAB": {"L*": 91, "a*": -3, "b*": 13, "C*": 14}, "sunlight_absorbed_by_an_opaque_piece_percent": 23, "daylight_through_a_10_nm_film_percent": 29, "width_of_hyperbolic_range_eV": 0.0, "absorption_of_a_small_sphere_in_water_um2_per_um3": {"400 to 700 nm": 23, "700 to 1350 nm": 2.1}, "mean_interband_ε2_from_800_to_2500_nm": 47}, "structure": {"origin_choice": 2, "cell": {"a": 3.201, "c": 10.79}, "sites": [["Nb", "4a", 0, 0.75, 0.125], ["B", "8e", 0, 0.25, 0.2918]], "relaxed_in": "r²SCAN", "starting_structure": "a calculated one from the Alexandria database"}, "ground_state": {"method": "r²SCAN", "program": "dft", "energy_above_hull_meV_per_atom": 19, "magnetic_order": "none"}, "notes_on_the_results": {"notes": ["The free electrons' plasma energy is 8.23 eV (8.4 across c and 7.9 along c). The mean ε₁ first rises through zero at 3.31 eV, but with an ε₂ of 5.5 that is too damped to count as a plasmon. The lowest zero that is sharp, or has little loss, is the plasmon at 23.88 eV.", "Up to 8 eV, the mean ε₂ of the transitions between bands has a local peak of 11 at 4.4 eV. It is already over 1 at 0.3 eV, the lowest energy that is looked at, so no onset is given. A clear window, in which it stays under 1 just above the plasmon, is looked for only where the plasmon lies under 5 eV.", "At 633 nm, depending on the polarisation, it reflects 84% across c and 75% along c, a contrast of 9 points.", "Between 0.5 and 5 eV, a small sphere of it in water absorbs with its most prominent peak at 3.09 eV, where its cross-section for each volume is 51 μm² per μm³ and ε is −3.6 + 6.2i for the polarisation that absorbs most. The sphere's plasmon needs ε₁ near −3.5 and a small ε₂.", "From 7.18 eV to 7.66 eV, ε₁ is negative for one polarisation and positive for another, and that is the widest of several such stretches. But to count as hyperbolic it has to be larger in size than ε₂ in both, and no such range is 0.05 eV wide. Within that stretch it comes nearest at 7.44 eV, where ε is 0.44 + 9.2i across c and −2.0 + 9.8i along c.", "The remaining notes are on the crystal's structure and ground state.", "Another structure of this formula, one from the Materials Project in space group P6/mmm, lies 17 meV per atom below the crystal."]}, "run_times": {"this_property": ["r²SCAN single point with independent-particle optics (6 atoms, 1,125 k-points, 30 empty bands): 4.5 min on 4 vCPUs (AMD EPYC)."]}}